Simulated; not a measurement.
{"formula": "Li2AgNpCl8", "space_group": "P-1", "property": "Mössbauer parameters", "of": {"nucleus": "237Np"}, "method": {"name": "r²SCAN", "program": "dft", "known_error": "In our tests its isomer shifts missed 6 measured ones by 6 mm/s on average, of a range of 92."}, "notes": ["The parameters are for atoms at rest. They are calculated with harder PAW data than usual. Velocities are for the γ ray of 59.54 keV. They are calculated without the U, on the structure and in the magnetic order that r²SCAN+U gave. The coupling is eQVzz, for the ground level's tabulated quadrupole moment Q of +3886 mb (Stone, IAEA, INDC(NDS)-0833, 2021).", "The isomer shift is against NpAl₂, from the density at the nucleus by a straight line that is fitted to the measured shifts of 6 sites. So few sites, of which only one is in a metal, make the known error itself unsure. The one of Np(VI) was missed by 16 mm/s when it was left out of the fit. We haven't compared this nucleus's calculated couplings with measured ones.", "Spin–orbit coupling is left out, which can move the gradients at and beside Np. In our tests it moved some heavy elements' by next to nothing, and Bi's in Bi₂Se₃ by over half.", "The gradients are those of the magnetic state, whose order, uneven filling of the orbitals or slight distortion can give a site a gradient or an asymmetry that the structure's symmetry forbids.", "The remaining notes are on the crystal's structure and ground state.", "The ground state's moments on neptunium are the spins alone, without the orbital moments that spin–orbit coupling brings. The real moments on neptunium, and their order, may be quite different, or they may vanish.", "r²SCAN+U can choose the wrong magnetic order, or give one to a crystal that really has none."], "caution": "The crystal's structure or ground state is in some doubt; see the notes after the results.", "values": {"sites": {"Np": {"isomer_shift_mm_per_s": -6, "quadrupole_coupling_mm_per_s": null}}}, "structure": {"cell": {"a": 6.484, "b": 6.96, "c": 8.065, "alpha": 70.09, "beta": 85.29, "gamma": 69.66}, "sites": [["Li", "2i", 0.4155, 0.3673, 0.1819], ["Ag", "1a", 0, 0, 0], ["Np", "1b", 0, 0, 0.5], ["Cl", "2i", 0.0836, 0.2058, 0.6966], ["Cl", "2i", 0.0886, 0.273, 0.2111], ["Cl", "2i", 0.3776, 0.7435, 0.0484], ["Cl", "2i", 0.4079, 0.7545, 0.5383]], "relaxed_in": "r²SCAN+U (U = 1 eV on Np)", "starting_structure": "a calculated one from the Alexandria database"}, "ground_state": {"method": "r²SCAN+U", "program": "dft", "energy_above_hull_meV_per_atom": 21, "magnetic_order": "ferrimagnetic", "kind_of_order_is_decided_in_this_method": false}, "notes_on_the_results": {"notes": ["At Np the calculation gives a quadrupole coupling eQVzz of −18.22 mm/s, from Vzz = −9.31 towards a neighbouring Cl and η = 0.90, with Vzz in 10²¹ V/m².", "No quadrupole coupling is given as a value, since the f shell may be partly filled, and this calculation can't be relied on for which of its orbitals are filled.", "No hyperfine field is given, since at Np it usually comes mostly from the 5f electrons' orbital moment, which needs spin–orbit coupling.", "The remaining notes are on the crystal's structure and ground state.", "The magnetic order is undecided, since the lowest states are too close to rank with confidence.", "The electrons with a U may settle in several states, and this is the lowest that a search found in this cell.", "The crystal has moments on Ag, which has no U, and in our tests on such compounds the gap in r²SCAN+U was typically a third of HSE06's."]}, "run_times": {"this_property": ["r²SCAN single point (12 atoms, 36 k-points, spin-polarised): 68 s on 4 vCPUs (Intel Xeon).", "r²SCAN single point (12 atoms, 120 k-points, spin-polarised): 1.7 min on 16 vCPUs (Intel Xeon).", "r²SCAN single point with electric field gradients (12 atoms, 120 k-points, spin-polarised, 800 eV cutoff): 1.8 min on 16 vCPUs (Intel Xeon).", "Together these used 61 vCPU-minutes."]}}